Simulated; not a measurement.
{"step": "Al(dmap)I2* → Al(dmap)I* + I*", "abbreviations": {"dmap": "1-dimethylamino-2-propoxide, C5H12NO"}, "face": "NiAl(110)", "about": "Part of a network of reactions for the thermal atomic layer deposition of NiAl on itself. The slab was cut from the crystal at rev-vdW-DF2's lattice (a = 2.881 Å), and is 6.2 Å thick, with its lowest 50% of atoms held and Al and Ni outermost. In rev-vdW-DF2 it had the lowest surface energy of 8 endings of 5 low-index faces that aren't polar, each in its smallest cell, at chemical potentials midway between those of the film's equilibria with its two neighbouring solids. In rev-vdW-DF2's tests of this slab with Cl, CO and an adatom, a finer k-mesh than the energies' moved an energy of adsorption by up to 0.02 eV (1.2%), a wider cell (where the site was the same) by 0.01 eV (1.1%), and more held layers by 0.04 eV (2.9%), where the percentages are of those energies' mean size.", "method": "Plane-wave PAW DFT in our DFT code. rev-vdW-DF2 made the structures and vibrations, from starts that learned potentials proposed, and r²SCAN+rVV10, optB88-vdW and RPBE are single points on those structures. optB88-vdW is close kin to rev-vdW-DF2, so their agreement shows little, and RPBE has no dispersion, so it binds large fragments too weakly. A star marks what is adsorbed. Each fragment is alone in its cell on a clean face, where a film that grows is crowded and rough. Energies are electronic, with no zero-point energy unless they say so. The slab is Al56Ni56, with its lowest 56 atoms held, in a cell of 1.64 nm² by 25 Å, with a dipole correction. Its k-mesh is 2×2 shifted for structures and 3×3 for energies, which are extrapolated from a Gaussian smearing of 0.2 eV. Each energy had a search for lower electronic states. rev-vdW-DF2's also tested for a magnet, and the other methods have spin only where it found one. Wavenumbers are with the slab held still, so by the reduced mass the stretch of a bond to one of its atoms is too low, by up to about half where that atom is much the lighter. Reactants and products are each at their lowest found, and apart, from runs that aren't among those timed here. Free molecules and solids were relaxed in rev-vdW-DF2 too, in cells and meshes of their own, and each method has one cutoff for them and the slab. Atoms count as bonded within 1.22 times the sum of their covalent radii plus 0.1 Å, and hollows of different stacking aren't told apart.", "search": "The learned potential PET-MAD began 18 scans and 40 guesses with the bonds half made, and refined the lowest, which it also tried at 24 other places. Another learned potential climbed from 32 copies of the lowest tops. A second search began from a low pose of Al(dmap)I2* that DFT had relaxed, and DFT also tried pulling that apart. DFT tried 6 of the lowest paths, and a lower one may exist. Moves between sites and conformers are taken to be faster than the step. One calculator jumped between all these structures, which is the likely cause of any warning on its trajectory's energy.", "known_errors": ["Against 15 barriers of small molecules on Ru, Rh, Ir and NiAl, derived from measurements (three are those of functionals that match molecular beams, one of them RPBE), the mean absolute error was 0.41 eV (46% of the mean size) in rev-vdW-DF2, 0.50 (55%) in r²SCAN+rVV10, 0.35 (39%) in optB88-vdW and 0.16 (18%) in RPBE. On average rev-vdW-DF2 put the 7 from the gas 0.56 eV (77%) too low, the 5 splittings on the surface 0.29 eV (31%) too low and the 3 recombinations 0.28 eV (22%) too high. In rev-vdW-DF2, 29 differences between them of over 0.2 eV (0.87 on average) were 58% off, and 86% had the right sign. So rev-vdW-DF2 missed our pass mark (0.2 eV and 25%, with differences under 50% off and 85% right in sign). RPBE met it. Trends between faces are barely tested. No measured case had a halogen, a precursor or a large ligand, or was on Mo or a silicide.", "In all 26 whole reactions that were checked against tabulated enthalpies (of metal halides, carbonyls and RuO₄), all four methods put the way from the gaseous precursor to the film too far uphill, by a mean 1.6 to 1.9 eV a molecule (47% to 57% of the mean size). Their spread doesn't show this error, and how it's shared among the steps is unknown.", "A random 162 steps were searched again on PET-MAD alone, about three times as hard and from another seed. In rev-vdW-DF2 its top was over 0.1 eV lower (about 14% of a typical barrier) in 24, and that much higher in 11. Only 10 of the lower ones were converged saddles that lead to the products, and those were at most 0.5 eV lower.", "As a test of the program alone, VASP made r²SCAN+rVV10 single points on the same structures for 1099 steps of smaller fragments without spin. Its barriers differed from our DFT code's by a mean 0.004 eV (0.6% of their mean size), and by at most 0.03."], "outcome": "The top is a saddle that was converged on DFT's forces, with a negative curvature along its mode. DFT relaxations from its two sides gave the structures before and after it. Those could stop at 0.05 eV/Å, so either may be a shelf and no true minimum. The Al–I distance is already 3.28 Å in the minimum before this saddle, as such a bond is stretched in the reactant too.", "top_above_the_reactants_eV": {"rev-vdW-DF2": 0.05, "r²SCAN+rVV10": 0.1, "optB88-vdW": 0.01, "RPBE": 0.0, "range": "0.10 eV, of values near zero (0.09 eV without RPBE)"}, "top_above_the_free_molecule_eV": {"rev-vdW-DF2": -1.7, "r²SCAN+rVV10": -1.87, "optB88-vdW": -1.75, "RPBE": 0.24, "range": "2.11 eV, 152% of their mean size (0.17 eV without RPBE)", "signs": "differ, but only by RPBE's"}, "reaction_energy_eV": {"rev-vdW-DF2": -0.62, "r²SCAN+rVV10": -0.68, "optB88-vdW": -0.62, "RPBE": -0.87, "range": "0.25 eV, 36% of their mean size (0.06 eV without RPBE)", "signs": "agree"}, "rates": {"about": "By transition-state theory, at kT/h over the highest in free energy of the top and the two sides, with no tunnelling, diffusion or count of equivalent paths. Where two fragments meet, a constant is per site, and is to be multiplied by both coverages. The adsorbate's atoms vibrate harmonically on a rigid slab, with imaginary modes and those under 50 cm⁻¹ raised to that, which understates the entropy of what is loosely bound.", "°C": [200, 300, 400], "forward": {"rev-vdW-DF2_zero_point_change_to_the_top_eV": -0.01, "rev-vdW-DF2_prefactor_over_the_top_at_300_°C_per_s": "2.3e+12", "log10_rate_constant_per_s": {"rev-vdW-DF2": [11.9, 12.0, 12.1], "r²SCAN+rVV10": [11.3, 11.5, 11.6], "optB88-vdW": [12.3, 12.3, 12.3], "RPBE": [12.4, 12.4, 12.4], "range": [1.1, 0.9, 0.8], "range_without_RPBE": [1.0, 0.8, 0.7]}}, "backward": {"rev-vdW-DF2_zero_point_change_to_the_top_eV": -0.02, "rev-vdW-DF2_prefactor_over_the_top_at_300_°C_per_s": "1.0e+12", "log10_rate_constant_per_s": {"rev-vdW-DF2": [5.1, 6.3, 7.2], "r²SCAN+rVV10": [3.8, 5.3, 6.3], "optB88-vdW": [5.5, 6.7, 7.5], "RPBE": [2.9, 4.5, 5.6], "range": [2.6, 2.2, 1.9], "range_without_RPBE": [1.7, 1.4, 1.2]}}, "from_the_gas": {"about": "Of an ideal gas that is trapped at every collision, and then either leaves or takes this step, on 15 sites a nm².", "collisions_per_site_and_s_at_10_Pa": [4100.0, 3700.0, 3500.0], "log10_chance_per_collision": {"rev-vdW-DF2": [0.0, 0.0, 0.0], "r²SCAN+rVV10": [0.0, 0.0, 0.0], "optB88-vdW": [0.0, 0.0, 0.0], "RPBE": [-9.6, -9.0, -8.5], "range": [9.6, 9.0, 8.5], "range_without_RPBE": [0.0, 0.0, 0.0]}}}, "in_rev-vdW-DF2": {"apart": {"Al(dmap)I2*": "Al to 2 Al and 2 Ni; O to 1 Al; N to 1 Al; I to 2 Al and 2 Ni", "Al(dmap)I*": "Al to 2 Al and 1 Ni; O to 1 Al", "I*": "I to 2 Al and 2 Ni"}, "along_the_path": {"before": {"eV_against_the_top_on_the_structures_mesh": -0.05, "parting_Al1–I22_Å": 3.28, "bonded": "Al to 2 Al and 2 Ni; O to 1 Al; N to 1 Al; I to 2 Al and 2 Ni"}, "top": {"eV_against_the_top_on_the_structures_mesh": 0.0, "parting_Al1–I22_Å": 3.64, "bonded": "Al to 2 Al and 2 Ni; O to 1 Al; N to 1 Al; I to 1 Al and 1 Ni"}, "after": {"eV_against_the_top_on_the_structures_mesh": -0.04, "parting_Al1–I22_Å": 4.45, "bonded": "Al to 2 Al and 2 Ni; O to 1 Al; N to 1 Al; I to 2 Al and 1 Ni"}}, "at_the_top": {"bonds_to_the_slab_Å": {"Al1–Ni(s)": [2.41, 2.44], "Al1–Al(s)": [2.77, 2.8], "O8–Al(s)": [1.97], "N12–Al(s)": [2.3], "I22–Ni(s)": [2.66], "I22–Al(s)": [2.82]}, "own_bonds_Å": {"C2–C6": 1.52, "Al1–O8": 1.82, "C6–O8": 1.45, "C6–C9": 1.54, "C9–N12": 1.49, "N12–C13": 1.49, "N12–C17": 1.48, "Al1–I21": 2.54}, "bader_charge_e": -0.44, "bader_charges_e": {"Al1": 1.76, "C2": 0.02, "C6": 0.47, "O8": -1.45, "C9": 0.27, "N12": -1.07, "C13": 0.28, "C17": 0.3, "I21": -0.71, "I22": -0.49}, "work_function_eV": {"clean": 4.87, "with_it": 4.16}, "d_band_centre_of_the_bonded_atoms_when_clean_eV": -1.54, "largest_move_of_a_slab_atom_Å": 0.34, "wavenumbers_cm-1": "10i 31 35 47 72 82 86 93 111 117 139 151 184 205 220 234 259 272 319 332 348 377 417 444 500 518 623 782 843 898 920 965 997 1037 1067 1084 1122 1145 1166 1212 1279 1329 1340 1358 1372 1383 1404 1410 1423 1428 1435 1440 1443 1448 2879 2891 2901 2915 2919 2953 2977 3002 3014 3019 3041 3058", "structure_Å": "Al1 0.00 0.00 1.79; C2 -1.25 1.89 4.44; H3 -1.76 2.53 5.17; H4 -0.19 2.21 4.39; H5 -1.27 0.86 4.80; C6 -1.91 2.06 3.08; H7 -1.87 3.13 2.81; O8 -1.16 1.38 2.04; C9 -3.40 1.67 3.04; H10 -3.92 2.34 2.33; H11 -3.82 1.86 4.04; N12 -3.78 0.29 2.62; C13 -5.23 0.16 2.93; H14 -5.39 0.31 4.01; H15 -5.58 -0.84 2.65; H16 -5.80 0.91 2.36; C17 -3.09 -0.77 3.37; H18 -3.28 -0.67 4.46; H19 -3.46 -1.75 3.03; H20 -2.01 -0.75 3.20; I21 0.93 -1.20 3.82; I22 2.45 2.64 2.31; Al(s) -1.29 1.80 0.12; Al(s) 1.20 -1.71 -0.08; Ni(s) 1.08 0.77 -0.23; Ni(s) -1.18 -0.82 -0.19; Al(s) -3.57 0.05 0.34; Al(s) 1.09 3.44 -0.02; Ni(s) 3.51 2.53 -0.12"}}, "notes": ["Whatever has over nine atoms other than H is in a wider cell than the rest. Each energy is taken against its own cell's clean slab.", "In RPBE the reactant lies above the free molecule at this structure, so that method's rates here mean little.", "No barrier was sought between the gas and its adsorbed state."], "doubts": ["Some of these results are doubtful; see the notes after them."], "notes_on_the_results": {"doubts": ["Al(dmap)I2* is 0.66 eV higher in rev-vdW-DF2 in the lowest pose found with no bond past the usual limit."]}, "run_times": ["a search for a fragment's poses with the learned potential PET-MAD (134 atoms): 1,346 s on 16 vCPUs (AMD EPYC).", "a search for a step's saddles with the learned potential PET-MAD, 2 runs (134 atoms): 2,346 to 2,564 s each on 16 vCPUs (AMD EPYC, Intel Xeon).", "rev-vdW-DF2 search for a saddle and its ends in our DFT code, with the learned potential PET-MAD choosing the steps, 4 runs (134 atoms): 427 to 4,530 s each on 16 vCPUs (AMD EPYC, Intel Xeon).", "rev-vdW-DF2 relaxation of a slab in our DFT code (112 atoms): 39 s on 16 vCPUs (AMD EPYC).", "rev-vdW-DF2 single point on a slab in our DFT code, with a search for lower electronic states, 3 runs (112 to 134 atoms): 30 to 340 s each on 16 vCPUs (AMD EPYC).", "r²SCAN+rVV10 single point on a slab in our DFT code, with a search for lower electronic states, 2 runs (112 to 134 atoms): 181 to 427 s each on 16 vCPUs (AMD EPYC).", "optB88-vdW single point on a slab in our DFT code, with a search for lower electronic states, 2 runs (112 to 134 atoms): 49 to 101 s each on 16 vCPUs (AMD EPYC).", "RPBE single point on a slab in our DFT code, with a search for lower electronic states, 2 runs (112 to 134 atoms): 39 to 161 s each on 16 vCPUs (AMD EPYC, Intel Xeon).", "searches for saddles and their ends with a learned potential, and not DFT (134 atoms): 22 s on one shared H100.", "rev-vdW-DF2 force constants of an adsorbate by finite differences in our DFT code, 4 runs (134 atoms): 1,311 to 2,115 s each on 16 vCPUs (AMD EPYC, Intel Xeon)."]}